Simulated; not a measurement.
{"formula": "Sr4Hf3O10", "space_group": "I4/mmm", "property": "phonon spectrum", "method": {"name": "harmonic phonons by finite displacements in r²SCAN", "program": "Our DFT code for the forces and phonopy 4.13 for the interpolation, with our own scripts for the force constants and sums", "known_error": "In our tests of r²SCAN, 11 of 136 crystals with a measured structure had an imaginary mode, and in 7 crystals whose lowest mode was at 20i to 73i cm⁻¹, VASP's lay within 9 cm⁻¹ of it."}, "notes": ["The force constants are from frozen waves at 10 distinct wavevectors, on a superlattice that is at least 11 Å across.", "The LO–TO splitting is from Born charges and ε∞ found by perturbation theory in our DFT code with r²SCAN.", "The zone's boundary is listed only where a wave doubles the cell.", "The dispersion's lines are in the reciprocal axes of the conventional cell, and run from Γ up to the wave that doubles the primitive cell. At ζ = 0 the longitudinal modes have their shift for that direction.", "A negative frequency is an imaginary one.", "Wavevectors q are in the reciprocal axes of the conventional cell.", "The values leave out spin–orbit coupling.", "The remaining notes are on the crystal's structure and ground state.", "The gap in r²SCAN is typically 20 to 30% too narrow, by our tests."], "caution": "Some of these results are doubtful; see the notes after them.", "structure": {"cell": {"a": 4.112, "c": 29.121}, "sites": [["Sr", "4e", 0, 0, 0.2957], ["Sr", "4e", 0, 0, 0.4303], ["Hf", "2a", 0, 0, 0], ["Hf", "4e", 0, 0, 0.1424], ["O", "4c", 0, 0.5, 0], ["O", "4e", 0, 0, 0.0708], ["O", "4e", 0, 0, 0.2132], ["O", "8g", 0, 0.5, 0.1409]], "relaxed_in": "r²SCAN", "starting_structure": "a calculated one from the Materials Cloud three-dimensional crystals database, as copied in the data set Massive Atomic Diversity"}, "values": {"has_imaginary_modes": true, "most_imaginary_frequency_cm-1": -167, "most_imaginary_at": "q = (1/2, 1/2, 1/2)", "highest_frequency_cm-1": 868, "optical_frequencies_at_gamma_cm-1": [29, 29, 45, 45, 54, 54, 58, 58, 83, 83, 86, 86, 102, 122, 138, 145, 150, 150, 175, 175, 176, 183, 188, 188, 190, 195, 195, 207, 207, 211, 211, 212, 217, 238, 248, 248, 392, 393, 537, 590, 590, 593, 593, 596, 596, 612, 729, 776], "frequencies_at_zone_boundary_cm-1": {"q = (1/2, 1/2, 0)": [-167, -148, -137, -128, -127, -104, -58, -26, 42, 45, 46, 80, 83, 85, 87, 100, 117, 124, 128, 138, 159, 167, 180, 181, 192, 213, 242, 243, 254, 258, 295, 312, 314, 331, 360, 365, 381, 382, 390, 402, 407, 518, 527, 588, 622, 652, 655, 658, 851, 856, 868], "q = (1/2, 0, 1/2)": [-129, -35, 59, 61, 64, 66, 68, 78, 81, 86, 89, 91, 102, 111, 111, 115, 136, 144, 145, 171, 176, 179, 185, 190, 192, 195, 204, 218, 237, 248, 255, 268, 268, 282, 298, 309, 315, 363, 363, 403, 409, 533, 544, 580, 584, 587, 604, 636, 808, 815, 833], "q = (0, 0, 1)": [22, 22, 33, 33, 43, 43, 52, 52, 60, 60, 65, 78, 78, 79, 88, 88, 127, 148, 157, 157, 164, 164, 164, 176, 181, 186, 186, 189, 195, 195, 200, 200, 213, 216, 227, 227, 243, 243, 378, 391, 396, 590, 590, 593, 593, 596, 596, 612, 681, 754, 776]}, "dispersion_cm-1": {"(ζ, 0, 0)": {"ζ = 0": [0, 0, 0, 29, 45, 45, 46, 54, 58, 58, 79, 83, 86, 86, 102, 122, 127, 138, 145, 150, 150, 175, 176, 179, 183, 188, 188, 190, 195, 206, 207, 207, 211, 212, 217, 238, 248, 248, 372, 392, 393, 537, 590, 590, 593, 593, 596, 612, 729, 744, 776], "ζ = 1/2": [-129, -33, 57, 61, 64, 66, 68, 78, 83, 84, 86, 91, 102, 111, 113, 123, 125, 139, 161, 165, 176, 179, 185, 185, 192, 193, 213, 218, 234, 248, 255, 268, 268, 284, 297, 310, 315, 363, 363, 403, 409, 533, 544, 580, 584, 587, 604, 636, 808, 815, 833], "ζ = 1": [22, 22, 33, 33, 43, 43, 52, 52, 60, 60, 65, 78, 78, 79, 88, 88, 127, 148, 157, 157, 164, 164, 164, 176, 181, 186, 186, 189, 195, 195, 200, 200, 213, 216, 227, 227, 243, 243, 378, 391, 396, 590, 590, 593, 593, 596, 596, 612, 681, 754, 776]}, "(ζ, ζ, 0)": {"ζ = 0": [0, 0, 0, 29, 45, 45, 46, 54, 58, 58, 79, 83, 86, 86, 102, 122, 127, 138, 145, 150, 150, 175, 176, 179, 183, 188, 188, 190, 195, 206, 207, 207, 211, 212, 217, 238, 248, 248, 372, 392, 393, 537, 590, 590, 593, 593, 596, 612, 729, 744, 776], "ζ = 1/4": [-50, -46, 28, 36, 51, 59, 60, 69, 70, 75, 79, 83, 86, 87, 107, 107, 107, 113, 113, 136, 137, 157, 173, 176, 184, 203, 203, 205, 219, 229, 250, 261, 280, 288, 318, 328, 343, 346, 380, 397, 398, 523, 557, 597, 623, 626, 629, 631, 807, 811, 829], "ζ = 1/2": [-167, -148, -137, -128, -127, -104, -58, -26, 42, 45, 46, 80, 83, 85, 87, 100, 117, 124, 128, 138, 159, 167, 180, 181, 192, 213, 242, 243, 254, 258, 295, 312, 314, 331, 360, 365, 381, 382, 390, 402, 407, 518, 527, 588, 622, 652, 655, 658, 851, 856, 868]}, "(0, 0, ζ)": {"ζ = 0": [0, 0, 0, 29, 29, 45, 45, 54, 54, 58, 58, 83, 83, 86, 86, 122, 128, 144, 145, 150, 150, 175, 175, 176, 187, 188, 188, 190, 195, 195, 207, 207, 211, 211, 212, 217, 248, 248, 379, 392, 395, 590, 590, 593, 593, 596, 596, 612, 680, 754, 776], "ζ = 1/2": [17, 17, 30, 30, 36, 44, 44, 54, 54, 59, 59, 81, 81, 87, 87, 103, 128, 146, 152, 152, 155, 171, 171, 176, 184, 187, 187, 189, 195, 195, 202, 202, 212, 216, 221, 221, 246, 246, 378, 391, 396, 590, 590, 593, 593, 596, 596, 612, 681, 754, 776], "ζ = 1": [22, 22, 33, 33, 43, 43, 52, 52, 60, 60, 65, 78, 78, 79, 88, 88, 127, 148, 157, 157, 164, 164, 164, 176, 181, 186, 186, 189, 195, 195, 200, 200, 213, 216, 227, 227, 243, 243, 378, 391, 396, 590, 590, 593, 593, 596, 596, 612, 681, 754, 776]}}, "density_of_states": {"bin_width_cm-1": 50, "percent_of_modes": [4, 18, 13, 12, 10, 6, 5, 6, 2, 0, 3, 4, 6, 0, 0, 1, 4, 1], "percent_imaginary": 4.7}, "mean_frequency_cm-1": null, "zero_point_energy_meV_per_atom": null, "vibrational_entropy_J_per_K_mol_atoms": null, "isochoric_heat_capacity_J_per_K_mol_atoms": null}, "ground_state": {"method": "r²SCAN", "program": "our DFT code", "energy_above_hull_meV_per_atom": 30, "magnetic_order": "none"}, "notes_on_the_results": {"notes": ["There are imaginary modes at 7 of the 10 wavevectors that were calculated. The lowest calculated mode is 167i cm⁻¹ at q = (1/2, 1/2, 1/2). It has 100% of its kinetic energy on O, and moves the atoms mostly perpendicular to c. O moves furthest. So the crystal would distort at 0 K, unless zero-point motion prevents it. Heat can make such a structure stable, which harmonic phonons can't show.", "The optical frequencies at Γ are without the shift of the longitudinal modes, which takes none above the highest.", "The sums over the modes don't count as values, since they need every mode to be real. With every imaginary mode, which is 4.7% of all, taken as a real one of the same size, the sums over the zone give a mean frequency of 271 cm⁻¹, a zero-point energy of 50.3 meV per atom, and at 298 K an entropy of 29.2 and a heat capacity of 20.8 J/(K·mol of atoms). The lowest gap in the spectrum runs from 409 to 518 cm⁻¹.", "The remaining notes are on the crystal's structure and ground state.", "Another structure of this formula, one from the Materials Project in space group Cmce, lies 20 meV per atom below the crystal."]}, "run_times": {"this_property": ["Our DFT code, r²SCAN single point (17 atoms, 128 k-points): 28 s on 4 vCPUs (AMD EPYC).", "Our DFT code, r²SCAN single point, 104 runs: from 15 s (17 atoms, 128 k-points) to 2.8 min (68 atoms, 32 k-points) on 16 vCPUs, summing to 1.8 h.", "Our DFT code, r²SCAN DFPT permittivity and Born charges with their ground state (17 atoms, 49 k-points, further k-points of its own for the field's response): 14 s on 16 vCPUs (AMD EPYC).", "phonopy, phonon spectrum and thermal properties from given force constants (17 atoms): 7 s on 4 vCPUs (AMD EPYC).", "phonopy, phonon density of states from given force constants (17 atoms): 4 s on 4 vCPUs (AMD EPYC).", "phonopy, phonon dispersion from given force constants (17 atoms): 3 s on 4 vCPUs (AMD EPYC).", "Together these used 30 vCPU-hours."]}}